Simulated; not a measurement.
{"formula": "Tl2BiNpS4", "space_group": "P2/m", "property": "Bader charges", "method": {"name": "r²SCAN+rVV10, with Bader's analysis of the density", "program": "our DFT code", "known_error": "In our tests on over 100 crystals, our DFT code's and VASP's mean charges of an element differed by 0.01 e in the median, and by about 0.3 e at most, in perchlorates, where our DFT code's match a calculation with all the electrons."}, "notes": ["Sites are numbered by element in the order of the structure's list, and are given only where an element's atoms differ by 0.05 e or more.", "A Bader charge is not an oxidation state: in a salt it's usually smaller, and in an alloy it also counts how the atoms share the space.", "Our own script averages the atoms' charges, and gives any maximum of the density on a bond between two like atoms of a non-metal or metalloid to those atoms.", "The remaining notes are on the crystal's structure and ground state.", "A partly filled 5f shell has several states in r²SCAN, and a calculation can end in one that is up to 0.1 eV per atom above the lowest, with another gap and another ranking of the magnetic orders.", "The ground state's moments on neptunium are the spins alone, without the orbital moments that spin–orbit coupling brings. The real moments on neptunium, and their order, may be quite different, or they may vanish.", "r²SCAN puts the filled 5f levels of neptunium too high and the empty ones too low, so the real gap may be much wider than r²SCAN's. The ground state leaves out spin–orbit coupling, which may narrow or close its gap.", "r²SCAN+rVV10 can choose the wrong magnetic order, or give one to a crystal that really has none."], "caution": "The crystal's structure or ground state is in some doubt; see the notes after the results.", "structure": {"cell": {"a": 7.123, "b": 4.109, "c": 7.76, "beta": 107.85}, "sites": [["Tl", "1a", 0, 0, 0], ["Tl", "1e", 0.5, 0.5, 0], ["Bi", "1f", 0, 0.5, 0.5], ["Np", "1g", 0.5, 0, 0.5], ["S", "2m", 0.2389, 0, 0.7093], ["S", "2n", 0.2672, 0.5, 0.2938]], "relaxed_in": "r²SCAN+rVV10", "starting_structure": "a calculated one from the Alexandria database"}, "values": {"mean_charges_e": {"Tl": 0.6, "Bi": 1.35, "Np": 1.87, "S": -1.1}, "charges_of_unlike_sites_e": {"S1": -1.06, "S2": -1.14}, "mean_basin_volumes_Å3": {"Tl": 30.0, "Bi": 22.2, "Np": 21.0, "S": 28.3}}, "ground_state": {"method": "r²SCAN+rVV10", "program": "our DFT code", "energy_above_hull_meV_per_atom": null, "magnetic_order": "antiferromagnetic"}, "notes_on_the_results": {"notes": ["The remaining notes are on the crystal's structure and ground state.", "An order of the f orbitals strains the crystal by up to 0.6%, which is averaged out in the structure that is given.", "The f electrons can settle in several states here, and a plain start needn't reach the lowest. So after a first relaxation and search of the magnetic orders, our DFT code searched for it, on coarse settings and with no symmetry imposed. The r²SCAN+rVV10 structure and order were then found again, starting from that search's orbitals, which may have less symmetry than the structure that is given. A lower state may still exist, as in a larger cell. The crystal isn't compared with competing phases, since their orbitals weren't searched in that way. The ground state wasn't run with spin–orbit coupling, since such a run can't be started from chosen orbitals here."]}, "run_times": {"this_property": ["Our DFT code, r²SCAN+rVV10 single point with Bader charges (16 atoms, 210 k-points, spin-polarised): 8.2 min on 16 vCPUs (Intel Xeon)."]}}